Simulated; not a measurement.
{"formula": "DyPd2Ge2", "space_group": "I4/mmm", "property": "electron–phonon coupling and superconductivity", "method": {"name": "Harmonic phonons and their coupling to the electrons by linear response in r²SCAN, without spin–orbit coupling, and then the isotropic Eliashberg equations, with an assumed μ* of 0.13, the conventional value (arXiv:cond-mat/9604124), which we take at the phonons' root mean square energy", "program": "our DFT code", "known_error": "In our tests on 39 superconductors it gave 0.3 to 5.5 times the measured transition temperature, and typically 1.3 times, on 20 its λ was typically 1.5 times the value inferred from experiment, and a few metals that hardly superconduct, or don't, got transitions of up to 12 K, but no crystal in those tests has 4f moments."}, "notes": ["The mesh of phonons stands for a supercell 12 Å wide. The electrons' smearing of 0.4 eV, with which the phonons were calculated, can hide a weak charge-density wave. For the sums over the Fermi surface, the phonons and their coupling were interpolated onto a much denser mesh.", "Spin fluctuations are left out, and if they are strong here they would lower the transition, or remove it. The 4f moments of Dy, which would break the pairs and could remove any transition, are left out.", "Our own script gets the gap at 0 K, which is Δ and not 2Δ, from the isotropic transition by Mitrović's fit, the coherence length from that gap, and the penetration depth from λ and the plasma energy, as means over directions for a crystal without defects.", "The remaining notes are on the crystal's structure and ground state.", "Dy is calculated as trivalent, with its 4f electrons held in the core, so their moment and levels are left out. Its PAW file is pslibrary's, regenerated with an added f projector that was set by agreement with VASP."], "caution": "Some of these results are doubtful; see the notes after them.", "values": {"electron_phonon_coupling_lambda": 0.53, "lambda_by_the_element_that_moves": {"Dy": 0.13, "Pd": 0.24, "Ge": 0.16}, "three_lowest_branches_share_of_lambda_percent": 43, "most_strongly_coupled_share_of_the_zone_that_gives_half_of_lambda_percent": 42, "superconducting_temperature_without_4f_moments_K": 1.1, "superconducting_temperature_at_other_mu_star_without_4f_moments_K": {"0.10": 1.7, "0.16": 0.59}, "superconducting_temperature_anisotropic_without_4f_moments_K": 1.1, "superconducting_temperature_by_mcmillans_formula_without_4f_moments_K": 1.2, "superconducting_temperature_by_allen_and_dynes_formula_without_4f_moments_K": 1.2, "superconducting_gap_without_4f_moments_meV": 0.16, "gap_spread_without_4f_moments_percent": 50, "london_penetration_depth_without_4f_moments_nm": 44, "coherence_length_without_4f_moments_nm": 590, "sommerfeld_coefficient_with_phonon_enhancement_mJ_per_K2_per_mol_of_formula_units": 7.9, "states_of_both_spins_at_fermi_level_per_eV_per_atom": 0.44, "plasma_energy_eV": 5.5, "root_mean_square_fermi_speed_1e6_m_per_s": 0.69, "coupling_weighted_logarithmic_mean_phonon_energy_meV": 10, "coupling_weighted_root_mean_square_phonon_energy_meV": 14, "lambda_times_mean_square_phonon_energy_meV2": 100, "phonon_energy_below_which_half_of_lambda_lies_meV": 9.7, "highest_phonon_energy_meV": 34}, "structure": {"cell": {"a": 4.223, "c": 10.142}, "sites": [["Dy", "2a", 0, 0, 0], ["Pd", "4d", 0, 0.5, 0.25], ["Ge", "4e", 0, 0, 0.3811]], "relaxed_in": "r²SCAN", "starting_structure": "a calculated one from the Materials Project"}, "ground_state": {"method": "r²SCAN", "program": "our DFT code", "energy_above_hull_meV_per_atom": 0, "magnetic_order_without_4f_moments": "none"}, "notes_on_the_results": {"notes": ["The anisotropic transition temperature is from equations that let the gap vary over the Fermi surface, and follow the density of states away from the Fermi level. At a quarter of that temperature, the middle 90% of the states at the Fermi level have gaps of 0.13 to 0.21 meV, a spread of 50% of their mean.", "With an eighth of the points on the mesh for the Fermi surface, λ comes out within 1%, and the transition within 0.1 K. The full mesh's density of states is within 3% of the converged one. The phonons' own mesh wasn't refined. At q = (0.5, 0, 0.5) in the reciprocal axes of the cell that is given, where a distortion would double the primitive cell, the phonons are merely interpolated, so an instability there could be missed.", "The remaining notes are on the crystal's structure and ground state.", "Learned potentials relaxed some other structures of this formula and put them higher, and DFT didn't calculate them, so one may still be lower."]}, "run_times": {"this_property": ["Our DFT code, r²SCAN single point, 2 runs (5 atoms): 5 s (128 k-points) and 9 s (972 k-points) on 4 vCPUs (AMD EPYC).", "Our DFT code, r²SCAN relaxation (5 atoms, 400 k-points, 2 steps): 7 s on 4 vCPUs (AMD EPYC).", "Our DFT code, r²SCAN DFPT electron–phonon coupling with its ground state, Boltzmann resistivity and Eliashberg equations (5 atoms, 432 k-points, 16-point q-mesh, 8,192-point fine k- and q-mesh): 34 min on 16 vCPUs (AMD EPYC).", "Together these used 9.1 vCPU-hours."]}}